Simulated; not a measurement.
{"step": "CH3CO* → CH3* + CO*", "face": "δ-Ni₂Si(100)", "about": "Part of a network of reactions for the thermal atomic layer deposition of Ni2Si on itself. The slab was cut from the crystal at rev-vdW-DF2's lattice (a = 5.016, b = 3.715, c = 7.040 Å), and is 6.9 Å thick, with its lowest 44% of atoms held and Ni outermost. In rev-vdW-DF2 it had the lowest surface energy, by only 1 to 3%, of 57 endings of 9 low-index faces that aren't polar, each in its smallest cell, at chemical potentials midway between those of the film's equilibria with its two neighbouring solids. In rev-vdW-DF2's tests of this slab with Cl, CO and an adatom, a finer k-mesh than the energies' moved an energy of adsorption by up to 0.007 eV (0.5%), a wider cell (where the site was the same) by 0.009 eV (0.7%), and more held layers by 0.07 eV (5.0%), where the percentages are of those energies' mean size. The film is taken to be this form of the crystal, though it may grow in another, or be amorphous.", "method": "Plane-wave PAW DFT in our DFT code. rev-vdW-DF2 made the structures and vibrations, from starts that learned potentials proposed, and r²SCAN+rVV10, optB88-vdW and RPBE are single points on those structures. optB88-vdW is close kin to rev-vdW-DF2, so their agreement shows little, and RPBE has no dispersion, so it binds large fragments too weakly. A star marks what is adsorbed. Each fragment is alone in its cell on a clean face, where a film that grows is crowded and rough. Energies are electronic, with no zero-point energy unless they say so. The slab is Ni48Si24, with its lowest 32 atoms held, in a cell of 1.05 nm² by 25 Å, with a dipole correction. Its k-mesh is 2×2 shifted for structures and 3×3 for energies, which are extrapolated from a Gaussian smearing of 0.2 eV. Each energy had a search for lower electronic states. rev-vdW-DF2's also tested for a magnet, and the other methods have spin only where it found one. Wavenumbers are with the slab held still, so by the reduced mass the stretch of a bond to one of its atoms is too low, by up to about half where that atom is much the lighter. Reactants and products are each at their lowest found, and apart, from runs that aren't among those timed here. Atoms count as bonded within 1.22 times the sum of their covalent radii plus 0.1 Å, and hollows of different stacking aren't told apart.", "search": "The learned potential PET-MAD began 18 scans and 40 guesses with the bonds half made, and refined the lowest, which it also tried at 24 other places. Another learned potential climbed from 32 copies of the lowest tops. DFT tried 4 of the lowest paths, and a lower one may exist. Moves between sites and conformers are taken to be faster than the step. One calculator jumped between all these structures, which is the likely cause of any warning on its trajectory's energy.", "known_errors": ["Against 15 barriers of small molecules on Ru, Rh, Ir and NiAl, derived from measurements (three are those of functionals that match molecular beams, one of them RPBE), the mean absolute error was 0.41 eV (46% of the mean size) in rev-vdW-DF2, 0.50 (55%) in r²SCAN+rVV10, 0.35 (39%) in optB88-vdW and 0.16 (18%) in RPBE. On average rev-vdW-DF2 put the 7 from the gas 0.56 eV (77%) too low, the 5 splittings on the surface 0.29 eV (31%) too low and the 3 recombinations 0.28 eV (22%) too high. In rev-vdW-DF2, 29 differences between them of over 0.2 eV (0.87 on average) were 58% off, and 86% had the right sign. So rev-vdW-DF2 missed our pass mark (0.2 eV and 25%, with differences under 50% off and 85% right in sign). RPBE met it. Trends between faces are barely tested. No measured case had a halogen, a precursor or a large ligand, or was on Mo or a silicide.", "A random 162 steps were searched again on PET-MAD alone, about three times as hard and from another seed. In rev-vdW-DF2 its top was over 0.1 eV lower (about 14% of a typical barrier) in 24, and that much higher in 11. Only 10 of the lower ones were converged saddles that lead to the products, and those were at most 0.5 eV lower.", "As a test of the program alone, VASP made r²SCAN+rVV10 single points on the same structures for 1099 steps of smaller fragments without spin. Its barriers differed from our DFT code's by a mean 0.004 eV (0.6% of their mean size), and by at most 0.03."], "outcome": "The top is a saddle that was converged on DFT's forces, with a negative curvature along its mode. DFT relaxations from its two sides gave the structures before and after it. Those could stop at 0.05 eV/Å, so either may be a shelf and no true minimum.", "top_above_the_reactants_eV": {"rev-vdW-DF2": 0.91, "r²SCAN+rVV10": 0.93, "optB88-vdW": 0.95, "RPBE": 0.82, "range": "0.13 eV, 14% of their mean size (0.04 eV without RPBE)"}, "reaction_energy_eV": {"rev-vdW-DF2": -0.44, "r²SCAN+rVV10": -0.52, "optB88-vdW": -0.43, "RPBE": -0.51, "range": "0.09 eV, 19% of their mean size (0.09 eV without RPBE)", "signs": "agree"}, "rates": {"about": "By transition-state theory, at kT/h over the highest in free energy of the top and the two sides, with no tunnelling, diffusion or count of equivalent paths. Where two fragments meet, a constant is per site, and is to be multiplied by both coverages. The adsorbate's atoms vibrate harmonically on a rigid slab, with imaginary modes and those under 50 cm⁻¹ raised to that, which understates the entropy of what is loosely bound.", "°C": [200, 300, 400], "forward": {"rev-vdW-DF2_zero_point_change_to_the_top_eV": -0.06, "rev-vdW-DF2_prefactor_over_the_top_at_300_°C_per_s": "2.1e+13", "log10_rate_constant_per_s": {"rev-vdW-DF2": [4.2, 5.9, 7.0], "r²SCAN+rVV10": [3.9, 5.6, 6.9], "optB88-vdW": [3.7, 5.5, 6.7], "RPBE": [5.1, 6.6, 7.7], "range": [1.4, 1.1, 1.0], "range_without_RPBE": [0.5, 0.4, 0.3]}}, "backward": {"rev-vdW-DF2_zero_point_change_to_the_top_eV": 0.01, "rev-vdW-DF2_prefactor_over_the_top_at_300_°C_per_s": "8.8e+12", "log10_rate_constant_per_s": {"rev-vdW-DF2": [-1.6, 1.0, 2.8], "r²SCAN+rVV10": [-2.7, 0.1, 2.0], "optB88-vdW": [-2.0, 0.7, 2.5], "RPBE": [-1.3, 1.2, 3.0], "range": [1.4, 1.1, 1.0], "range_without_RPBE": [1.1, 0.9, 0.8]}}}, "in_rev-vdW-DF2": {"apart": {"CH3CO*": "C to 1 Ni; O to 1 Ni", "CH3*": "C to 1 Ni and 1 Si; H to 1 Ni", "CO*": "C to 1 Ni"}, "along_the_path": {"before": {"eV_against_the_top_on_the_structures_mesh": -0.58, "parting_C1–C5_Å": 1.5, "bonded": "C to 1 Ni; O to 1 Ni"}, "top": {"eV_against_the_top_on_the_structures_mesh": 0.0, "parting_C1–C5_Å": 1.86, "bonded": "C to 1 Ni; C to 2 Ni"}, "after": {"eV_against_the_top_on_the_structures_mesh": -1.12, "parting_C1–C5_Å": 3.57, "bonded": "C to 1 Ni and 1 Si; H to 1 Ni; C to 2 Ni"}}, "at_the_top": {"bonds_to_the_slab_Å": {"C1–Ni(s)": [2.17], "C5–Ni(s)": [1.77, 2.3]}, "own_bonds_Å": {"C1–H2": 1.1, "C1–H3": 1.09, "C1–H4": 1.09, "C1–C5": 1.86, "C5–O6": 1.18}, "bader_charge_e": -0.28, "bader_charges_e": {"C1": -0.15, "H2": 0.05, "H3": 0.05, "H4": 0.05, "C5": 0.81, "O6": -1.1}, "work_function_eV": {"clean": 4.95, "with_it": 4.77}, "d_band_centre_of_the_bonded_atoms_when_clean_eV": -1.48, "largest_move_of_a_slab_atom_Å": 0.23, "wavenumbers_cm-1": "389i 40 70 83 191 304 333 403 476 826 833 1180 1391 1398 1810 2975 3060 3093", "structure_Å": "C1 0.00 0.00 2.30; H2 -0.42 -0.93 1.91; H3 -0.74 0.53 2.91; H4 0.90 -0.24 2.87; C5 0.77 1.48 1.47; O6 1.20 2.28 2.23; Ni(s) 0.06 0.48 0.19; Ni(s) 1.72 2.23 -0.49"}}, "run_times": ["a search for a fragment's poses with the learned potential PET-MAD (78 atoms): 438 s on 16 vCPUs (AMD EPYC).", "a search for a step's saddles with the learned potential PET-MAD (78 atoms): 1,603 s on 16 vCPUs (Intel Xeon).", "rev-vdW-DF2 search for a saddle and its ends in our DFT code, with the learned potential PET-MAD choosing the steps, 2 runs (78 atoms): 735 to 2,075 s each on 16 vCPUs (Intel Xeon).", "rev-vdW-DF2 relaxation of a slab in our DFT code (72 atoms): 23 s on 16 vCPUs (AMD EPYC).", "rev-vdW-DF2 single point on a slab in our DFT code, with a search for lower electronic states, 3 runs (72 to 78 atoms): 17 to 709 s each on 16 vCPUs (AMD EPYC).", "r²SCAN+rVV10 single point on a slab in our DFT code, with a search for lower electronic states, 2 runs (72 to 78 atoms): 100 to 178 s each on 16 vCPUs (AMD EPYC).", "optB88-vdW single point on a slab in our DFT code, with a search for lower electronic states, 2 runs (72 to 78 atoms): 37 to 56 s each on 16 vCPUs (AMD EPYC).", "RPBE single point on a slab in our DFT code, with a search for lower electronic states, 2 runs (72 to 78 atoms): 30 to 39 s each on 16 vCPUs (AMD EPYC).", "searches for saddles and their ends with a learned potential, and not DFT (78 atoms): 8 s on one shared H100.", "rev-vdW-DF2 force constants of an adsorbate by finite differences in our DFT code (78 atoms): 1,107 s on 16 vCPUs (Intel Xeon)."]}